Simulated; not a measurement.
{"formula": "Ca3Au2In9", "space_group": "Immm", "property": "orbital make-up of the electronic states", "method": {"name": "r²SCAN, with Löwdin's projections of the states", "program": "our DFT code", "known_error": "In our tests on 61 crystals, our DFT code and VASP agreed within 0.05 eV on a centre and 1 point on a share nine times in ten, but another choice of orbitals often changes a share by 10 to 60% of itself, and typically moves a centre by 0.1 eV, or by 0.3 for an early metal's d and 0.7 for a metal's p."}, "notes": ["Our DFT code projects the states on free atoms' orbitals, made orthogonal by Löwdin's method, and our own script averages over energy, so counts and shares are approximate.", "A shell's centre is the mean energy of the middle 80% of its filled states, over all its element's atoms, and its marks are the means around their 10% and 90% points. Its count includes its share of the bonds, so a formally empty shell has one too.", "Energies are from the Fermi level, and states are counted down to −12 eV, or −17 for In 5s and In 5p. A shell may have gaps between its marks, so its centre is a mean and needn't be a level. Weight in a distant band can pull a mark far out, and the centre too.", "Densities of states are of both spins, and are converged to about 5%, except beside narrow peaks and in dips. Those at the Fermi level are averaged over about 0.1 eV, so beside a steep edge they take in its tail.", "The rest of the states lies in shells that aren't named, such as most elements' outer s, or in no orbital, as between the atoms. Most metals' empty p shells aren't projected on, so their neighbours' counts and shares take in part of that weight.", "The empty d shell of Ca is projected on for the shares, and not for the counts.", "The d shell of Ca is wide enough to take in part of the neighbours' states, so its weight at the Fermi level can be too high.", "These states are calculated without spin–orbit coupling, which would split Au 5d and In 5p."], "structure": {"cell": {"a": 4.672, "b": 11.062, "c": 13.436}, "sites": [["Ca", "2a", 0, 0, 0], ["Ca", "4i", 0, 0, 0.3092], ["Au", "4h", 0, 0.1805, 0.5], ["In", "2d", 0.5, 0, 0.5], ["In", "8l", 0, 0.2858, 0.1393], ["In", "8l", 0, 0.3704, 0.351]], "relaxed_in": "r²SCAN", "starting_structure": "a calculated one from the Alexandria database"}, "values": {"filled_shells": {"Au 5d": {"electrons_per_atom": 9.7, "centre_eV": -4.95, "lower_mark_eV": -5.8, "upper_mark_eV": -3.7}, "In 5s": {"electrons_per_atom": 1.2, "centre_eV": -5.91, "lower_mark_eV": -8.8, "upper_mark_eV": -1.9}, "In 5p": {"electrons_per_atom": 2.4, "centre_eV": -3.11, "lower_mark_eV": -7.2, "upper_mark_eV": -0.7}}, "states_at_the_fermi_level_per_eV_per_atom": 0.28, "mean_states_per_eV_per_atom_in_ranges_from_the_fermi_level": {"−1.5 to 0 eV": 0.39, "−0.3 to 0 eV": 0.29, "0 to 0.3 eV": 0.3, "0 to 1.5 eV": 0.36}, "shares_at_the_fermi_level_percent": {"In 5p": 50, "Ca 3d": 22, "In 5s": 14, "Au 5d": 4, "the rest": 11}, "states_at_the_fermi_level_per_eV_per_atom_of_its_element": {"Ca 3d": 0.28, "Au 5d": 0.069, "In 5s": 0.059, "In 5p": 0.22}}, "ground_state": {"method": "r²SCAN", "program": "our DFT code", "energy_above_hull_meV_per_atom": 58, "magnetic_order": "none"}, "notes_on_the_results": {"notes": ["Within 1.5 eV of the Fermi level the density of states, per eV and atom and averaged over about 0.1 eV, is highest (0.53) at −1.25 eV. Within 1.5 eV of the Fermi level it is lowest (0.28) at the Fermi level."]}, "run_times": {"this_property": ["Our DFT code, r²SCAN single point with density of states, 2 runs (14 atoms, 8×8×8 k-mesh, 15×15×15 k-mesh for the density of states): 1.8 to 2.1 min each on 16 vCPUs (AMD EPYC).", "Of these, the runs added for the analysis of the shells (methods run: r²SCAN) used 29 vCPU-minutes.", "Of these, the runs added for the analysis of the Fermi level (methods run: r²SCAN) used 33 vCPU-minutes.", "A calculation may also rest on runs that weren't added for it."]}}